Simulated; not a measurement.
{"formula": "RbRu2(P2O7)2", "space_group": "P-1", "property": "refractive index and optical absorption", "method": {"name": "r²SCAN by independent particles, moved to HSE06's gap, without excitons, local fields, phonons or spin–orbit coupling", "program": "dft", "known_error": "Our tests don't cover a spectrum that fails its checks."}, "notes": ["Optical spectrum by independent particles, in the DFT code with r²SCAN, without excitons, local fields, phonons or spin–orbit coupling. Every transition is moved up by 0.96 eV, which makes the least direct gap 1.09 eV, as in HSE06. That is also its band gap.", "The remaining notes are on the crystal's structure and ground state.", "r²SCAN can choose the wrong magnetic order, or give one to a crystal that really has none."], "caution": "Some of these results are doubtful; see the notes after them.", "values": {"refractive_index_at_589_nm": null, "onset_of_direct_absorption_at_1_per_μm_eV": null}, "structure": {"cell": {"a": 4.816, "b": 7.274, "c": 7.887, "alpha": 91.08, "beta": 92.51, "gamma": 105.62}, "sites": [["Rb", "1a", 0, 0, 0], ["Ru", "1b", 0, 0, 0.5], ["Ru", "1e", 0.5, 0.5, 0], ["P", "2i", 0.0281, 0.6189, 0.752], ["P", "2i", 0.3815, 0.7541, 0.311], ["O", "2i", 0.0965, 0.8047, 0.6633], ["O", "2i", 0.1198, 0.3668, 0.0817], ["O", "2i", 0.1879, 0.5471, 0.3618], ["O", "2i", 0.1958, 0.8939, 0.3145], ["O", "2i", 0.3057, 0.5599, 0.7899], ["O", "2i", 0.3665, 0.2035, 0.5607], ["O", "2i", 0.4655, 0.7386, 0.1253]], "relaxed_in": "r²SCAN", "starting_structure": "a guess, made by putting other elements into another crystal's structure, and relaxing or resizing it with learned potentials"}, "ground_state": {"method": "r²SCAN", "program": "dft", "energy_above_hull_meV_per_atom": 0, "magnetic_order": "antiferromagnetic"}, "notes_on_the_results": {"notes": ["The unshifted direct gap is under 0.15 eV. The dipoles grow as one over that gap, and a shift doesn't shrink them, so the absorption near the edge can be far too high. So none of the figures in these notes is given as a value.", "The transition across r²SCAN's least direct gap is weak: its Kane energy 2|p|²/m is 0.05 eV, as a mean over polarisations. No transition at that point up to 3.0 eV higher has a mean Kane energy of 1 eV. But absorption is strong just above that gap, from transitions at other k-points, so this one doesn't describe the edge, which is given no Kane energy.", "Averaged over polarisations, absorption reaches 1 per μm (10⁴ cm⁻¹) at 1.09 eV, which is 0.01 eV above the band gap of 1.09 eV, and 10 per μm at 1.09 eV. At 589 nm (2.10 eV) it is 0.44 per μm.", "Some polarisation reaches 1 per μm at 1.09 eV, and at 1.69 eV all of them do, a spread of 0.60 eV. The first polarisation lies at 46° from c and the last at 20° from a, 57° apart. In between, the strongest absorption falls back to 0.61 per μm, at 1.58 eV.", "Up to 8 eV, the mean ε₂, smoothed by 0.1 eV, has 5 peaks, of which the lowest in energy and the most prominent are 16 at 1.2 eV, 1.3 at 1.8 eV, 2.0 at 4.0 eV and 2.1 at 6.5 eV.", "With the ions held, the mean permittivity is 6.36 in the static limit, for a long-wave index of 2.52 and a birefringence of 1.390. At 589 nm the mean refractive index is 1.67 (0.00 at 44° from c, 1.93 at 9° from a and 2.22 at 46° from c), with a birefringence of 2.213. That photon's energy lies above the direct gap, so the index there is the real part of a complex one, and can change fast with the wavelength. The mean index rises by 0.3979 from 656 to 486 nm, for an Abbe number of 1.7, which doesn't count, since the crystal absorbs at or near those wavelengths.", "Sunlight (AM1.5G) offers 44.5 mA/cm² above the band gap of 1.09 eV, of which a film 500 nm thick on a mirror, with no reflection at its front, absorbs 38.7. With only the radiative loss of a perfect absorber with that gap, the film's efficiency would be 28.1%.", "The shift exceeds the gap that it corrects, so the strength of the absorption near the edge is uncertain. In a magnet one shift for all transitions is crude, and those within an ion's own shell, which colour many such crystals, are missing.", "HSE06 can hold up moments and open a false gap in a compound of a 4d or 5d metal that is really a metal, as many ruthenates and molybdates are.", "The remaining notes are on the crystal's structure and ground state.", "Without a U, the gap in r²SCAN of a compound with moments on an open d shell can be several times too narrow.", "The ground state leaves out spin–orbit coupling, which is strong on Ru, and can change or remove the moments, and with them the order and any gap."]}, "run_times": {"this_property": ["HSE06 single point with band energies (42 atoms, 18 k-points, bands at 8 k-points, spin-polarised): 2.1 min on 32 vCPUs (Intel Xeon).", "r²SCAN single point with independent-particle optics (42 atoms, 192 k-points, 283 bands, k·p interpolation between the k-points, spin-polarised): 4.8 min on 16 vCPUs (AMD EPYC).", "r²SCAN single point with independent-particle optics (42 atoms, 192 k-points, 1 k-point for the optics, 68 empty bands, spin-polarised): 6.6 min on 16 vCPUs (AMD EPYC).", "Together these used 4.2 vCPU-hours."]}}